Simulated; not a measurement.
{"formula": "FeAl(BO3)2", "space_group": "R-3", "property": "lattice thermal conductivity", "of": {"temperature_K": 300}, "method": {"name": "the phonons' Boltzmann equation with three-phonon, four-phonon and isotope scattering but none by spins, and wave-like tunnelling between branches, on forces from r²SCAN+U", "program": "The DFT code, phono3py 4.13 and FourPhonon 1.3, with our own scripts for the force constants", "known_error": "In our test of r²SCAN near 300 K on 44 crystals that are bonded in three dimensions, it lay typically 13% above single crystals' measured values and 50% above polycrystals', and one in ten was off by a factor of 2. None of those was a metal or a magnet, or held hydrogen."}, "notes": ["The conductivity is a mean over directions, for the perfect lattice as it is at 0 K, whether or not that survives to this temperature.", "The force constants were fitted to the forces in 70 randomly displaced supercells, with Born charges found by perturbation theory with PBEsol+U, on the crystal as relaxed in that, with a U of 3.5 eV on Fe.", "The strongest bonds set the cubic forces' share, which says little of a loosely held atom.", "The carriers' medians are weighted by the heat that each mode carries, and that of the free path needn't be the product of the other two. These medians follow whichever modes still carry the heat, so more scattering can raise them.", "Branches are counted from the lowest at each wavevector.", "The phonons' mesh has 1,089 wavevectors, and a listed mode's share of the heat is that of all its equivalent wavevectors together. The modes nearest Γ also stand for the longer waves that the mesh misses, so their shares, and those of the lowest frequencies, depend on the mesh.", "Tunnelling between branches is in the conductivity, and is left out of the shares of the heat and of the medians.", "The grains' walls are taken to scatter every phonon. The values by axis within one grain include tunnelling.", "The crystal is taken as perfectly ordered, and any mixing of its elements on one kind of site, as in a solid solution, would usually lower the conductivity, and greatly if their masses differ widely.", "The heat capacity and the diffusivity too are the vibrations' alone.", "Wavevectors q are in the reciprocal axes of the conventional cell.", "The remaining notes are on the crystal's structure and ground state.", "In our tests on oxides, the gap in r²SCAN with a U missed measured ones by 0.5 eV on average, and was about as often too wide as too narrow.", "r²SCAN+U can choose the wrong magnetic order, or give one to a crystal that really has none."], "values": {"conductivity_W_per_m_K": 21, "conductivity_by_axis_W_per_m_K": {"a": 22, "b": 22, "c": 19}, "isotopically_pure_conductivity_W_per_m_K": 21, "conductivity_in_100_nm_grains_W_per_m_K": 13, "conductivity_by_axis_within_one_100_nm_grain_W_per_m_K": {"a": 14, "b": 14, "c": 11}, "frequency_below_which_heat_is_carried_in_100_nm_grains_cm-1": {"50%": 163, "90%": 362}, "percent_of_heat_by_the_lowest_three_branches_in_100_nm_grains": 66, "lattice_thermal_diffusivity_mm2_per_s": 7.2, "isochoric_heat_capacity_MJ_per_m3_K": 2.89, "heat_carriers": {"median_free_path_nm": 46, "median_speed_km_per_s": 5.0, "median_lifetime_ps": 7.8, "percent_of_heat_capacity_that_carries_half_the_heat": 1.4}, "frequency_below_which_heat_is_carried_cm-1": {"50%": 135, "90%": 336}, "percent_of_heat_by_frequency_cm-1": {"0 to 50": 7, "50 to 100": 30, "100 to 150": 22, "150 to 200": 17, "200 to 250": 6, "250 to 300": 6, "300 to 350": 6, "350 to 400": 4, "over 400": 4}, "percent_of_heat_by_branch": {"1": 27, "2": 25, "3": 25, "4": 4, "5": 3, "6": 3, "7 to 30": 14}, "modes_that_carry_the_most_heat": [{"branch": 3, "at": "q = (1/11, 0, 0)", "equivalent_wavevectors": 6, "frequency_cm-1": 83, "speed_km_per_s": 11, "lifetime_ps": 20, "percent_of_heat": 5.0}, {"branch": 3, "at": "q = (0, 0, 1/3)", "equivalent_wavevectors": 2, "frequency_cm-1": 68, "speed_km_per_s": 8.5, "lifetime_ps": 68, "percent_of_heat": 4.2}, {"branch": 2, "at": "q = (1/11, 0, 0)", "equivalent_wavevectors": 6, "frequency_cm-1": 48, "speed_km_per_s": 6.3, "lifetime_ps": 41, "percent_of_heat": 3.6}, {"branch": 2, "at": "q = (1/11, 0, 1/3)", "equivalent_wavevectors": 6, "frequency_cm-1": 61, "speed_km_per_s": 5.5, "lifetime_ps": 47, "percent_of_heat": 2.9}, {"branch": 1, "at": "q = (0, 1/11, 1/3)", "equivalent_wavevectors": 6, "frequency_cm-1": 62, "speed_km_per_s": 5.5, "lifetime_ps": 37, "percent_of_heat": 2.3}, {"branch": 3, "at": "q = (0, 1/11, 1/3)", "equivalent_wavevectors": 6, "frequency_cm-1": 99, "speed_km_per_s": 8.9, "lifetime_ps": 13, "percent_of_heat": 2.1}, {"branch": 1, "at": "q = (1/11, 0, 1/3)", "equivalent_wavevectors": 6, "frequency_cm-1": 56, "speed_km_per_s": 5.2, "lifetime_ps": 33, "percent_of_heat": 1.8}, {"branch": 1, "at": "q = (1/11, 0, 0)", "equivalent_wavevectors": 6, "frequency_cm-1": 38, "speed_km_per_s": 5.0, "lifetime_ps": 31, "percent_of_heat": 1.7}], "heat_capacity_weighted_anharmonic_linewidth_percent_of_frequency": 0.79, "cubic_forces_at_classical_thermal_displacements_percent_of_harmonic": 12, "four_phonon_percent_of_heat_carrying_phonons_scattering": 3, "tunnelling_percent_of_conductivity": 1}, "structure": {"cell": {"a": 4.551, "c": 14.162}, "sites": [["Fe", "3a", 0, 0, 0], ["Al", "3b", 0, 0, 0.5], ["B", "6c", 0, 0, 0.2462], ["O", "18f", 0.0141, 0.3093, 0.2468]], "relaxed_in": "r²SCAN+U (U = 2.5 eV on Fe)", "starting_structure": "a calculated one from the Alexandria database"}, "ground_state": {"method": "r²SCAN+U", "program": "dft", "energy_above_hull_meV_per_atom": 5, "magnetic_order": "antiferromagnetic"}, "notes_on_the_results": {"notes": ["The forces are those of the antiferromagnetic state that was calculated, at 0 K. Its spins then have less symmetry than the crystal, so the fit averages the force constants over their domains, and misses the harmonic forces by 0.7%. Heat that the spins carry is left out, and so is their scattering of phonons. That scattering would lower the lattice's part, above all where the spins are disordered. In our test at 300 K, MnF₂, MnO and MnTe, and NiO and Fe₂O₃ with a U, came out at 0.7 to 1.4 times their measured conductivities, but Cr₂O₃ at 3.4 times.", "The conductivity would be 3% higher without four-phonon scattering, and 1% higher in the relaxation-time approximation.", "Our own correction for the longest sound waves, which phono3py's mesh samples poorly, gives 12% of the conductivity.", "By the fitted force constants, the lowest optical mode at Γ is 251 cm⁻¹, moving the atoms mostly perpendicular to c, with 58% of its kinetic energy on Fe and 34% on O; and the lowest mode of the waves that double the cell, at q = (0, 0, 3/2), is 164 cm⁻¹, moving the atoms mostly perpendicular to c, with 65% of its kinetic energy on Fe and 28% on O. A mode can be low because its atoms are heavy, so these shares needn't show which atom is held most loosely.", "A separate calculation of its harmonic spectrum, by frozen waves, found no imaginary mode at its own wavevectors."]}, "run_times": {"this_property": ["Drawing of randomly displaced supercells: 3 s on 4 vCPUs (Intel Xeon).", "r²SCAN+U single point, 74 runs (spin-polarised): from 9 s (60 atoms, 2×2×2 k-mesh) to 42 s (100 atoms, 12 k-points) on 16 vCPUs (AMD EPYC), summing to 21 min.", "PBEsol+U single point (20 atoms, 60 k-points, spin-polarised): 14 s on 4 vCPUs (AMD EPYC).", "PBEsol+U single point (20 atoms, 224 k-points, spin-polarised): 12 s on 16 vCPUs (AMD EPYC).", "PBEsol+U relaxation (20 atoms, 60 k-points, spin-polarised, 5 steps): 10 s on 16 vCPUs (AMD EPYC).", "PBEsol+U single point with band energies, 3 runs (20 atoms, 224 k-points, spin-polarised): from 11 s (bands at 15 k-points) to 18 s (bands at 195 k-points) on 16 vCPUs (AMD EPYC), summing to 46 s.", "PBEsol+U DFPT permittivity and Born charges with their ground state (20 atoms, 90 k-points, further k-points of its own for the field's response, spin-polarised): 28 s on 16 vCPUs (AMD EPYC).", "phono3py and FourPhonon, phonon Boltzmann transport with three-phonon scattering and randomly sampled four-phonon processes, after a fit of force constants to given forces (10 atoms, 1,089 three-phonon q-points): 4.3 min on 16 vCPUs (AMD EPYC).", "Together these used 7.2 vCPU-hours."]}}